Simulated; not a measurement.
{"title": "A matched pair for the selective deposition of Mo: MoCl₅, with triazole as the inhibitor, on Mo(110) and on SiO₂", "precursor": "MoCl₅ [molybdenum pentachloride]", "inhibitor": "triazole [1,2,4-triazole]", "co-reactant": "H₂ [hydrogen]", "series": ["Selective deposition: MoCl₅ [molybdenum pentachloride], after each inhibitor, on two surfaces. The first is bare Mo(110), and the second is amorphous SiO₂ with 4.1 OH per nm²"], "method": "Plane-wave PAW DFT, on periodic slabs. Learned potentials quenched any glass and proposed the poses and paths, and r²SCAN+rVV10 refined the lowest, so it gives the structures, bond lengths and charges. The other functionals' energies are single points on those structures, with hybrids only where the slab has a gap. A lower pose or path may exist, and only a few sorts of first reaction were searched. On a layer those were up to three sorts at what is left of the surface, and one attack on the inhibitor.", "known_errors": "Such calculations failed our test of whether they predict a measured selectivity. A kinetic rule, which we fixed beforehand, turned their energies into a call of growth on one surface, on the other, or with no selectivity. It was right for 22 of 50 published cases (44%), where always saying “no selectivity” is right for 25. Of the 25 selective cases it got 6 and had 3 backwards, and it called 9 of the other 25 selective. Where all the functionals agreed it was right for 19 of 38. On 24 further cases it got 11, as does that same guess. This tests the slabs, the energies and that rule together, and says nothing of any one energy's accuracy. The simpler comparisons of rates that are given here weren't tested themselves, and neither they nor the methods' agreement should be read as a forecast of whether or where a film grows. Each surface is one small, ideal patch, which is taken to stay as it is. A rate is that of the most reactive site that was found, however scarce, so a face with few such sites can seem as reactive as one with many. Steps, grain boundaries, dirt, later reactions, the precursor's decomposition in the gas and the growth of nuclei are left out, so a ratio of first steps' rates isn't a film's selectivity. This method's transition states missed our check against measurements: r²SCAN+rVV10 put 18 of 19, mostly of small molecules on silicon and metals, lower against the gas than experiments do, and was off by 0.38 eV on average (76% of their mean size, or 3.7 decades in a rate at 250 °C), and rev-vdW-DF2 by 0.30 eV (59%). A second check judged r²SCAN+rVV10's mean errors by pass marks that we fixed beforehand. Its measurements are mostly of small molecules, and its desorptions mostly of weakly bound ones, near 200 K. The 55 free-energy barriers to desorption from metals were 22% off, mostly too high, which passes, but is no better than guessing one value for all (rev-vdW-DF2 was 30% off, mostly too low, and misses). Without Au and Ag r²SCAN+rVV10's error is 32%, which would miss. The 31 on bare oxides and graphite were 18% off, which passes (rev-vdW-DF2 was 29% off, and misses). The 20 prefactors of desorption were 1.5 decades off, mostly too high, which only just passes, but is no better than guessing one value for all. The 16 free-energy barriers to a first reaction on metals were 26% off, mostly too low, which misses (rev-vdW-DF2 was 26% off, mostly too low, and misses). The 14 free-energy barriers to a layer's decomposition on metals were 51% off, mostly too high, which misses, and is no better than guessing one value for all (rev-vdW-DF2 was 50% off, and misses). The worst was four times too high, in a perfect layer that left its fragments no free site, and 3 more layers gave no value. The 10 chances that a precursor reacts at a collision were 4.2 decades off, too high in 8, which misses, and is no better than guessing one value for all (rev-vdW-DF2 was 4.0 decades off, too high in 8, and misses). About half of those references are our estimates from the dose that saturates a face, whereas the calculation is for its best site. The 12 chances that H₂ or CH₄ reacts at a collision with a metal were 1.6 decades off, too high in 12, which passes (rev-vdW-DF2 was 1.0 decades off, too high in 10, and passes). The 43 full layers' densities were 27% off, which misses. On metals the outcome was right for 42 of 43 molecules that react on heating, and 18 of 27 that leave whole, which misses. Another 5 of its slowest cases hadn't ended. No rate was checked for a precursor of Mo, Ru or Hf, on a native oxide, or for any precursor on a layer. The SiO₂ slab isn't in its lowest form. The values here count from the slab as it was prepared, unless they say otherwise.", "definitions": "Energies are electronic ones, in eV, with no zero-point term. A binding energy, a top and a reaction energy count from the surface and the molecule apart, and are negative where they lie lower. A reaction's top is its highest saddle, or what stands in for one, and its products may lie higher still. Its barrier is that top above the whole molecule's bound state, as it's given. No barrier was searched between that state and the gas or a path's start, so the desorption barrier is taken as the binding's size. A reaction's values are those of the site where its path was followed, and its product may lie lower at another. A table of the fastest reaction's rates takes each method's own fastest at each temperature. But on a layer each reaction's way in from the gas was followed too, and gives the top where it's the harder step. A layer's loss counts from the intact layer, with any co-reactant apart. It's that of one of the better-held molecules, so a weaker one may go sooner, and the last ones later. A method that has no value for it is given r²SCAN+rVV10's in the fates. Those and the uptakes are a freshly dosed layer's, before any co-reactant. A star marks what is bound to the surface, and ·H a molecule or ligand that has taken up a hydrogen.", "rates": {"about": "Rates are by transition-state theory, from each named method's energies on r²SCAN+rVV10's structures, with a value for each temperature. The spread is the range of the methods' logarithms. rev-vdW-DF2 and optB88-vdW are close kin, so their agreement shows little. Gases are ideal, with their translation, rigid rotation, symmetry number and spin. Calculated vibrations are r²SCAN+rVV10's harmonic ones, of the whole molecule and of the surface's light atoms that it engages. A small imaginary one counts as real, and any under 50 cm⁻¹ is raised to that. Vibrations from the clean face are r²SCAN+rVV10's harmonic ones for the same sort of state without the inhibitor, so they leave out any entropy that crowding takes. Estimated vibrations come from a rule of ours, which turns a gas's rigid motions into soft vibrations and is fitted to calculated ones, so their prefactors are only typical ones. On 919 calculated states, most of them outside that fit, it misses the free energy's thermal part by 12% on average (about 13-fold in a rate at 280 °C), and by far more with bulky ligands, so it's shifted to match a like calculated state where there is one. Every site is taken to cover 0.2 nm², to match the calculated one, to ignore its neighbours and to trap each molecule that strikes it while it's empty. Desorption follows from that by detailed balance. “At once” marks a constant over kT/h, about 10¹³ s⁻¹, where this theory fails and no spread is given. A reaction's rate is how fast an unreacted site is converted for good, if that were its only reaction. A product can fall back until its by-product leaves, or until a further step uses it up, which is assumed to take a second. Only the time that a site spends unreacted is counted, so a rate can exceed that step's. A reaction with no barrier, whose product lies below the bound molecule, is taken straight from the gas, with no wait as that molecule, so its rate is an upper limit. A layer's group that leaves as a molecule counts as lost only once it's in the gas. An H atom that splits off an arriving molecule on a metal is assumed not to return. The rate includes the wait for a molecule, so it can't exceed the collisions, and methods that all reach that limit may still differ on the barrier. Tunnelling, other conformers and a weakly bound molecule's free gliding are left out, so the spread isn't the whole error. These are single steps on an ideal face, and not rates of growth.", "celsius": [250, 400, 550], "pressures_Pa": {"precursor": 10, "inhibitor": 100, "co-reactant": 100}}, "surfaces": {"Mo(110)": {"is": "bare Mo(110)", "work_function_eV": {"r²SCAN+rVV10": 4.74}}, "SiO₂": {"is": "amorphous SiO₂ with 4.1 OH per nm²", "note": "This is one patch of 1.5 nm² of one glass, whose sites differ from each other and from other patches'. It has strained small rings, and hollows about 5 Å deep.", "slab's_band_edges_from_the_vacuum_eV": {"r²SCAN+rVV10": {"highest_filled": -8.15, "lowest_empty": -1.93}, "HSE06-D3(BJ)": {"highest_filled": -9.09, "lowest_empty": -1.75}}}}, "precursor_on_the_clean_surfaces": {"Mo(110)": {"cell": "1.12 nm², 64 atoms before the gas, 3×3 k-points and 510 eV", "doubts": ["Some of these results are doubtful; see the notes after them."], "whole_molecule": {"held_by": "4 bonds between its Mo and the face's Mo and 8 bonds between its Cl and the face's Mo", "shortest_distances_Å": {"its Mo to the face's Mo": 2.58, "its Cl to the face's Mo": 2.41}, "its_most_stretched_bond": "Mo–Cl, by 16%", "bader_charge_of_the_bound_molecule_e": -1.8, "binding_energy_eV": {"r²SCAN+rVV10": -6.78, "rev-vdW-DF2": -6.31, "optB88-vdW": -6.23, "spread": "0.55 eV (8%)"}, "vibrations": "calculated", "desorption": {"log10_prefactor_per_second_at_400_C": 17.4, "log10_rate_constant_per_second": {"r²SCAN+rVV10": [-46.6, -32.3, -23.3], "rev-vdW-DF2": [-42.0, -28.8, -20.4], "optB88-vdW": [-41.3, -28.2, -19.9], "spread": [5.3, 4.1, 3.4]}}}, "fastest_reaction_by_r²SCAN+rVV10_at_400_C": {"equation": "MoCl₅ → MoCl₄* + Cl*", "doubts": ["Some of these results are doubtful; see the notes after them."], "sort": "scission of its Mo–Cl bond", "bader_charge_of_the_gas's_atoms_at_its_end_e": -2.19, "reaction_energy_eV": {"r²SCAN+rVV10": -7.56, "rev-vdW-DF2": -6.98, "optB88-vdW": -6.85, "spread": "0.71 eV (9%)"}, "vibrations": "calculated", "notes_on_the_results": {"doubts": ["No barrier was found on the path to its product, so its rate is an upper limit."]}}, "log10_rate_of_the_fastest_reaction_per_site_per_second": {"r²SCAN+rVV10": [4.1, 4.1, 4.0], "rev-vdW-DF2": [4.1, 4.1, 4.0], "optB88-vdW": [4.1, 4.1, 4.0], "spread": [0.0, 0.0, 0.0]}, "notes_on_the_results": {"doubts": ["The search for poses also met a reacted state (MoCl₅ → MoCl₃* + Cl* + Cl*) at about -7.7 eV in r²SCAN+rVV10, below the bound molecule and every product on the surface that is given. No path to it is given, so the molecule may be held more firmly than these values and rates suggest."]}}, "SiO₂": {"cell": "1.45 nm², 101 atoms before the gas, 1×1 k-points and 540 eV", "whole_molecule": {"held_by": "1 bond between its Mo and the face's O and 1 hydrogen bond between its Cl and the face's H", "shortest_distances_Å": {"its Mo to the face's O": 2.28, "its Cl to the face's H": 2.11}, "bader_charge_of_the_bound_molecule_e": -0.04, "binding_energy_eV": {"r²SCAN+rVV10": -1.08, "rev-vdW-DF2": -0.9, "optB88-vdW": -1.18, "HSE06-D3(BJ)": -1.15, "spread": "0.28 eV (26%)"}, "vibrations": "calculated", "desorption": {"log10_prefactor_per_second_at_400_C": 17.6, "log10_rate_constant_per_second": {"r²SCAN+rVV10": [8.3, 10.4, 11.7], "rev-vdW-DF2": [10.0, 11.7, 12.8], "optB88-vdW": [7.4, 9.7, 11.1], "HSE06-D3(BJ)": [7.6, 9.9, 11.3], "spread": [2.6, 2.0, 1.7]}}}, "fastest_reaction_by_r²SCAN+rVV10_at_400_C": {"equation": "O–H* + MoCl₅ → O–MoCl₄* + HCl", "doubts": ["Some of these results are doubtful; see the notes after them."], "sort": "exchange of its Cl with the face's O–H", "lengths_at_its_top_Å": {"O–H, parting": 1.83, "H–Cl, forming": 1.31, "Mo–O, forming": 1.96}, "barrier_eV": {"r²SCAN+rVV10": 0.66, "rev-vdW-DF2": 0.6, "optB88-vdW": 0.56, "HSE06-D3(BJ)": 0.64, "spread": "0.10 eV (15%)"}, "reaction_energy_with_the_by_product_in_the_gas_eV": {"r²SCAN+rVV10": -0.2, "rev-vdW-DF2": -0.15, "optB88-vdW": -0.4, "HSE06-D3(BJ)": -0.35, "spread": "0.25 eV (125%)"}, "the_same_with_the_product_settled_to_a_lower_form_which_the_rates_do_not_use_eV": {"r²SCAN+rVV10": -0.67, "rev-vdW-DF2": -0.5, "optB88-vdW": -0.65, "HSE06-D3(BJ)": -0.72, "spread": "0.22 eV (33%)"}, "desorption_barrier_of_the_by_product_eV": {"r²SCAN+rVV10": 0.34, "rev-vdW-DF2": 0.31, "optB88-vdW": 0.4, "HSE06-D3(BJ)": 0.37, "spread": "0.09 eV (26%)"}, "vibrations": "calculated", "log10_prefactor_per_second_at_400_C": 13.3, "notes_on_the_results": {"doubts": ["Another proposed path, which might be lower, came to nothing in DFT."]}}, "log10_rate_of_the_fastest_reaction_per_site_per_second": {"r²SCAN+rVV10": [3.1, 2.3, 1.8], "rev-vdW-DF2": [2.2, 1.6, 1.2], "optB88-vdW": [4.1, 3.7, 3.1], "HSE06-D3(BJ)": [3.8, 3.0, 2.4], "spread": [1.9, 2.1, 1.9]}, "other_reactions": [{"equation": "MoCl₅ → MoCl₄* + Cl*", "no_result": "DFT followed it, but its top, its product or its rate was unsound, so its values are left out. As calculated it wasn't clearly faster than those that are given, though it might be."}]}}, "inhibitor_on_the_clean_surfaces": {"Mo(110)": {"cell": "1.12 nm², 64 atoms before the gas, 3×3 k-points and 510 eV", "whole_molecule": {"held_by": "3 bonds between its N and the face's Mo and 5 bonds between its C and the face's Mo", "shortest_distances_Å": {"its N to the face's Mo": 2.11, "its C to the face's Mo": 2.42}, "its_most_stretched_bond": "C–N, by 11%", "bader_charge_of_the_bound_molecule_e": -1.12, "binding_energy_eV": {"r²SCAN+rVV10": -2.39, "rev-vdW-DF2": -2.12, "optB88-vdW": -2.04, "spread": "0.35 eV (15%)"}, "vibrations": "calculated", "desorption": {"log10_prefactor_per_second_at_400_C": 18.2, "log10_rate_constant_per_second": {"r²SCAN+rVV10": [-4.5, 0.6, 3.8], "rev-vdW-DF2": [-1.8, 2.7, 5.5], "optB88-vdW": [-1.0, 3.3, 6.0], "spread": [3.5, 2.7, 2.2]}}}, "fastest_reaction_by_r²SCAN+rVV10_at_400_C": {"equation": "triazole → C₂H₃N₃*, with its ring open", "doubts": ["Some of these results are doubtful; see the notes after them."], "sort": "scission of its N–N bond", "lengths_at_its_top_Å": {"N–N, parting": 1.88}, "bader_charge_of_the_gas's_atoms_at_its_end_e": -1.88, "barrier_eV": {"r²SCAN+rVV10": 0.38, "rev-vdW-DF2": 0.29, "optB88-vdW": 0.28, "spread": "0.10 eV (26%)"}, "top_eV": {"r²SCAN+rVV10": -2.01, "rev-vdW-DF2": -1.83, "optB88-vdW": -1.76, "spread": "0.25 eV (12%)"}, "reaction_energy_eV": {"r²SCAN+rVV10": -4.49, "rev-vdW-DF2": -4.1, "optB88-vdW": -4.04, "spread": "0.45 eV (10%)"}, "vibrations": "calculated", "log10_prefactor_per_second_at_400_C": 13.3, "notes_on_the_results": {"doubts": ["Its reaction energy is that of a lower form of the product, to which no way was calculated."]}}, "log10_rate_of_the_fastest_reaction_per_site_per_second": {"r²SCAN+rVV10": [5.4, 5.4, 5.3], "rev-vdW-DF2": [5.4, 5.4, 5.3], "optB88-vdW": [5.4, 5.4, 5.3], "spread": [0.0, 0.0, 0.0]}, "other_reactions": [{"equation": "triazole → C₂H₂N₃* + H*, by C–H scission", "doubts": ["Some of these results are doubtful; see the notes after them."], "r²SCAN+rVV10": {"top_eV": -1.48, "reaction_energy_eV": -3.11}, "notes_on_the_results": {"doubts": ["Its reaction energy is that of a lower form of the product, to which no way was calculated."]}}]}, "SiO₂": {"cell": "1.45 nm², 101 atoms before the gas, 1×1 k-points and 540 eV", "whole_molecule": {"held_by": "2 hydrogen bonds between its N and the face's H and 1 hydrogen bond between its H and the face's O", "shortest_distances_Å": {"its N to the face's H": 1.81, "its H to the face's O": 1.92}, "bader_charge_of_the_bound_molecule_e": 0.07, "binding_energy_eV": {"r²SCAN+rVV10": -1.26, "rev-vdW-DF2": -1.18, "optB88-vdW": -1.33, "HSE06-D3(BJ)": -1.24, "ωB97M-V": -1.26, "spread": "0.15 eV (12%)"}, "vibrations": "calculated", "desorption": {"log10_prefactor_per_second_at_400_C": 17.1, "log10_rate_constant_per_second": {"r²SCAN+rVV10": [6.2, 8.6, 10.2], "rev-vdW-DF2": [6.9, 9.2, 10.7], "optB88-vdW": [5.4, 8.1, 9.7], "HSE06-D3(BJ)": [6.4, 8.8, 10.3], "ωB97M-V": [6.2, 8.6, 10.2], "spread": [1.5, 1.1, 1.0]}}}, "fastest_reaction_by_r²SCAN+rVV10_at_400_C": {"equation": "OH* + triazole → C₂H₂N₃* + H₂O", "sort": "condensation of its N–H with the face's O–H group", "lengths_at_its_top_Å": {"N–H, parting": 1.01, "Si–O, parting": 1.68, "H–O, forming": 2.32, "Si–N, forming": 2.07}, "barrier_eV": {"r²SCAN+rVV10": 1.36, "rev-vdW-DF2": 1.32, "optB88-vdW": 1.39, "HSE06-D3(BJ)": 1.4, "ωB97M-V": 1.42, "spread": "0.10 eV (7%)"}, "reaction_energy_with_the_by_product_in_the_gas_eV": {"r²SCAN+rVV10": 0.5, "rev-vdW-DF2": 0.46, "optB88-vdW": 0.4, "HSE06-D3(BJ)": 0.43, "ωB97M-V": 0.46, "spread": "0.10 eV (20%)"}, "desorption_barrier_of_the_by_product_eV": {"r²SCAN+rVV10": 0.73, "rev-vdW-DF2": 0.71, "optB88-vdW": 0.74, "HSE06-D3(BJ)": 0.73, "ωB97M-V": 0.67, "spread": "0.07 eV (10%)"}, "vibrations": "calculated", "log10_prefactor_per_second_at_400_C": 11.4}, "log10_rate_of_the_fastest_reaction_per_site_per_second": {"r²SCAN+rVV10": [-2.8, -2.3, -1.9], "rev-vdW-DF2": [-3.1, -2.6, -2.2], "optB88-vdW": [-2.6, -1.9, -1.6], "HSE06-D3(BJ)": [-3.3, -2.7, -2.3], "ωB97M-V": [-3.3, -2.7, -2.3], "spread": [0.7, 0.8, 0.7]}, "other_reactions": [{"equation": "triazole → C₂H₂N₃* + H*, by N–H scission, opening one of the face's Si–O bonds", "r²SCAN+rVV10": {"reaction_energy_eV": -0.12}, "notes_on_the_results": {"doubts": ["At 400 °C its product mostly falls back."]}}]}}, "inhibitor_layers": {"Mo(110)": {"form": "a layer of C₂H₃N₃ from triazole, held by N–Mo and C–Mo bonds (triazole → C₂H₃N₃*)", "molecules_in_the_cell": 4, "molecules_per_nm2": 2.6, "height_Å": 2.8, "bonds_to_the_face": {"C–Mo": {"for_each_molecule": 3.2, "mean_Å": 2.44}, "N–Mo": {"for_each_molecule": 6.2, "mean_Å": 2.14}}, "share_of_the_face_hidden_from_above": 0.7, "widest_opening_from_above_Å": 2.4, "widest_opening_with_one_missing_Å": 5.6, "energy_of_adding_the_first_eV": {"r²SCAN+rVV10": -4.88, "rev-vdW-DF2": -4.53, "optB88-vdW": -4.46, "spread": "0.42 eV (9%)"}}, "SiO₂": {"form": "a layer of C₂H₂N₃ from triazole, held by N–Si bonds, in place of some of the face's OH (triazole + OH* → C₂H₂N₃* + H₂O)", "molecules_in_the_cell": 5, "molecules_per_nm2": 3.4, "height_Å": 2.0, "bonds_to_the_face": {"N–Si": {"for_each_molecule": 1.0, "mean_Å": 1.75}}, "hydrogen_bonds": {"the face's O–H to its N": {"for_each_molecule": 0.2, "mean_Å": 1.77}}, "share_of_the_face_hidden_from_above": 0.66, "widest_opening_from_above_Å": 3.5, "widest_opening_with_one_missing_Å": 3.4, "face's_protons_left_in_the_cell": {"O–H": 1}, "energy_of_adding_the_first_eV": {"r²SCAN+rVV10": 0.08, "rev-vdW-DF2": 0.05, "optB88-vdW": -0.01, "HSE06-D3(BJ)": 0.02, "ωB97M-V": 0.09, "spread": "0.10 eV"}, "loss_by_heat": {"equation": "C₂H₂N₃* + H* → triazole", "doubts": ["Some of these results are doubtful; see the notes after them."], "reaction_energy_with_the_by_product_in_the_gas_eV": {"r²SCAN+rVV10": 2.02, "rev-vdW-DF2": 1.86, "optB88-vdW": 2.08, "HSE06-D3(BJ)": 1.97, "ωB97M-V": 2.05, "spread": "0.22 eV (11%)"}, "vibrations": "calculated", "log10_rate_per_molecule_per_second": {"r²SCAN+rVV10": [-1.1, 3.0, 5.5], "rev-vdW-DF2": [0.4, 4.2, 6.5], "optB88-vdW": [-1.7, 2.6, 5.2], "HSE06-D3(BJ)": [-0.6, 3.4, 5.8], "ωB97M-V": [-1.4, 2.8, 5.3], "spread": [2.1, 1.6, 1.3]}, "notes_on_the_results": {"doubts": ["Another proposed path, which might be lower, came to nothing in DFT.", "The step C₂H₂N₃* + H* → triazole uses up a cell's 1 remaining acidic H, so by itself it can take at most 1 of its 5 molecules, and only thins the layer.", "The layer is crowded, in that its weakest molecule gains 0.6 eV less than a lone one in r²SCAN+rVV10. Any one molecule's loss can relieve that, so a fast loss may only thin the layer."]}}, "loss_by_H₂": {"equation": "C₂H₂N₃* + H₂ → triazole + H*", "doubts": ["Some of these results are doubtful; see the notes after them."], "reaction_energy_with_the_by_product_in_the_gas_eV": {"r²SCAN+rVV10": 0.73, "rev-vdW-DF2": 0.61, "optB88-vdW": 0.79, "HSE06-D3(BJ)": 0.6, "ωB97M-V": 0.78, "spread": "0.19 eV (26%)"}, "vibrations": "calculated", "log10_rate_per_molecule_per_second": {"r²SCAN+rVV10": [-9.3, -6.4, -4.7], "rev-vdW-DF2": [-8.8, -6.1, -4.4], "optB88-vdW": [-9.8, -6.8, -5.0], "HSE06-D3(BJ)": [-9.1, -6.3, -4.5], "ωB97M-V": [-11.4, -8.1, -6.0], "spread": [2.6, 2.0, 1.6]}, "notes_on_the_results": {"doubts": ["The layer is crowded, in that its weakest molecule gains 0.6 eV less than a lone one in r²SCAN+rVV10. Any one molecule's loss can relieve that, so a fast loss may only thin the layer."]}}, "notes_on_the_results": {"doubts": ["By r²SCAN+rVV10 this form wouldn't be taken up in 100 s at 100 Pa and then stay for a second, between 100 and 300 °C, so the layer may not form.", "At 200 °C, with the inhibitor at 100 Pa and what it gives off at 0.1 Pa, this layer's free energy is about 1.7 eV a cell above that of a layer of 1 molecule, by r²SCAN+rVV10 and a lone molecule's thermal terms. So it would fill only with more of the inhibitor, or less of that gas."]}}}, "precursor_on_a_full_layer": {"Mo(110)": {"cell": "1.54 nm², with 120 atoms in the slab and its layer, 2×2 k-points and a cutoff of 510 eV", "not_searched": ["No further reaction was searched, since in the learned potential the precursor reacts freely with the face itself."], "whole_molecule": {"held_by": "bonding of its Cl to the face's Mo, bonding of its Mo to an inhibitor's N and hydrogen bonding of its Cl to an inhibitor's H", "shortest_distances_Å": {"its Cl to the face's Mo": 2.52, "its Mo to an inhibitor's N": 2.25}, "height_of_its_Mo_above_the_undisturbed_layer's_highest_heavy_atom_Å": 1.3, "bader_charge_of_the_bound_molecule_e": -1.2, "binding_energy_eV": {"r²SCAN+rVV10": -2.83, "rev-vdW-DF2": -2.11, "optB88-vdW": -2.24, "spread": "0.72 eV (25%)"}, "vibrations": "estimated", "desorption": {"log10_prefactor_per_second_at_400_C": 18.1, "log10_rate_constant_per_second": {"r²SCAN+rVV10": [-7.9, -2.1, 1.6], "rev-vdW-DF2": [-1.0, 3.3, 6.0], "optB88-vdW": [-2.2, 2.4, 5.2], "spread": [6.9, 5.4, 4.4]}}}, "fastest_reaction_by_r²SCAN+rVV10_at_400_C": {"equation": "MoCl₅ → MoCl₄* + Cl*", "doubts": ["Some of these results are doubtful; see the notes after them."], "sort": "scission of its Mo–Cl bond", "reaction_energy_eV": {"r²SCAN+rVV10": -3.92, "rev-vdW-DF2": -3.41, "optB88-vdW": -3.49, "spread": "0.51 eV (13%)"}, "vibrations": "from the clean face and estimated", "notes_on_the_results": {"doubts": ["No barrier was found on the path to its product, so its rate is an upper limit.", "That nothing hinders its way from the gas is the learned potential's finding alone."]}}, "log10_rate_of_the_fastest_reaction_per_site_per_second": {"r²SCAN+rVV10": [4.1, 4.1, 4.0], "rev-vdW-DF2": [4.1, 4.1, 4.0], "optB88-vdW": [4.1, 4.1, 4.0], "spread": [0.0, 0.0, 0.0]}, "other_reactions": [{"equation": "MoCl₅ → its products* (Mo–Cl parted)", "doubts": ["Some of these results are doubtful; see the notes after them."], "r²SCAN+rVV10": {"reaction_energy_eV": -3.43}, "notes_on_the_results": {"doubts": ["No barrier was found.", "That nothing hinders its way from the gas is the learned potential's finding alone."]}}]}, "SiO₂": {"note": "These take the layer as given, though r²SCAN+rVV10 doesn't show it to stay at 250 or 400 or 550 °C.", "cell": "1.45 nm², with 126 atoms in the slab and its layer, 1×1 k-points and a cutoff of 540 eV", "doubts": ["Some of these results are doubtful; see the notes after them."], "not_searched": ["The clean face's reaction MoCl₅ → MoCl₄* + Cl* wasn't searched here."], "whole_molecule": {"held_by": "bonding of its Mo to an inhibitor's N", "shortest_distances_Å": {"its Mo to an inhibitor's N": 2.27}, "height_of_its_Mo_above_the_undisturbed_layer's_highest_heavy_atom_Å": 0.7, "bader_charge_of_the_bound_molecule_e": -0.13, "binding_energy_eV": {"r²SCAN+rVV10": -1.51, "rev-vdW-DF2": -1.34, "optB88-vdW": -1.56, "HSE06-D3(BJ)": -1.52, "spread": "0.22 eV (15%)"}, "vibrations": "estimated", "desorption": {"log10_prefactor_per_second_at_400_C": 18.6, "log10_rate_constant_per_second": {"r²SCAN+rVV10": [4.7, 7.8, 9.8], "rev-vdW-DF2": [6.4, 9.1, 10.8], "optB88-vdW": [4.2, 7.4, 9.5], "HSE06-D3(BJ)": [4.6, 7.7, 9.7], "spread": [2.2, 1.7, 1.3]}}}, "fastest_reaction_by_r²SCAN+rVV10_at_400_C": {"equation": "[C₂H₂N₃]* + MoCl₅ → Cl* + [C₂H₂N₃]MoCl₄, where the inhibitor's group is in square brackets", "sort": "an attack at the N that anchors the inhibitor, with a ligand going to the face's Si", "lengths_at_its_top_Å": {"Mo–Cl, parting": 2.81, "N–Si, parting": 2.65, "Mo–N, forming": 3.09, "Cl–Si, forming": 2.09}, "barrier_eV": {"r²SCAN+rVV10": 1.33, "rev-vdW-DF2": 1.22, "optB88-vdW": 1.19, "HSE06-D3(BJ)": 1.26, "spread": "0.14 eV (11%)"}, "reaction_energy_with_the_by_product_in_the_gas_eV": {"r²SCAN+rVV10": 0.29, "rev-vdW-DF2": 0.26, "optB88-vdW": 0.39, "HSE06-D3(BJ)": 0.24, "spread": "0.15 eV (52%)"}, "desorption_barrier_of_the_by_product_eV": {"r²SCAN+rVV10": 0.81, "rev-vdW-DF2": 0.71, "optB88-vdW": 1.07, "HSE06-D3(BJ)": 0.86, "spread": "0.36 eV (44%)"}, "vibrations": "calculated and estimated", "log10_prefactor_per_second_at_400_C": 13.2}, "log10_rate_of_the_fastest_reaction_per_site_per_second": {"r²SCAN+rVV10": [-0.8, -0.9, -1.0], "rev-vdW-DF2": [-1.3, -1.4, -1.4], "optB88-vdW": [0.6, 0.5, 0.1], "HSE06-D3(BJ)": [-0.1, -0.3, -0.5], "spread": [1.9, 1.9, 1.5]}, "other_reactions": [{"equation": "O–H* + MoCl₅ → O–MoCl₄* + HCl", "r²SCAN+rVV10": {"reaction_energy_with_the_by_product_in_the_gas_eV": 0.86}}], "notes_on_the_results": {"doubts": ["D3's coefficients for Mo switch near these structures, by a step of about 0.09 eV for each such atom, so HSE06-D3(BJ)'s values are less sure."]}}}, "precursor_on_a_layer_with_one_molecule_missing": {"Mo(110)": {"cell": "1.54 nm², with 112 atoms in the slab and its layer, 2×2 k-points and a cutoff of 510 eV", "not_searched": ["No further reaction was searched, since in the learned potential the precursor reacts freely with the face itself."], "whole_molecule": {"held_by": "bonding of its Mo to the face's Mo, bonding of its Cl to the face's Mo and hydrogen bonding of its Cl to an inhibitor's H", "shortest_distances_Å": {"its Cl to the face's Mo": 2.46, "its Mo to the face's Mo": 2.71}, "height_of_its_Mo_above_the_undisturbed_layer's_highest_heavy_atom_Å": 0.0, "bader_charge_of_the_bound_molecule_e": -1.89, "binding_energy_eV": {"r²SCAN+rVV10": -7.21, "rev-vdW-DF2": -6.56, "optB88-vdW": -6.5, "spread": "0.71 eV (10%)"}, "vibrations": "estimated", "desorption": {"log10_prefactor_per_second_at_400_C": 18.1, "log10_rate_constant_per_second": {"r²SCAN+rVV10": [-50.1, -34.9, -25.2], "rev-vdW-DF2": [-43.9, -30.0, -21.3], "optB88-vdW": [-43.2, -29.5, -20.9], "spread": [6.9, 5.4, 4.3]}}}, "fastest_reaction_by_r²SCAN+rVV10_at_400_C": {"equation": "MoCl₅ → MoCl₄* + Cl*", "doubts": ["Some of these results are doubtful; see the notes after them."], "sort": "scission of its Mo–Cl bond", "reaction_energy_eV": {"r²SCAN+rVV10": -7.42, "rev-vdW-DF2": -6.77, "optB88-vdW": -6.7, "spread": "0.72 eV (10%)"}, "vibrations": "from the clean face and estimated", "notes_on_the_results": {"doubts": ["No barrier was found on the path to its product, so its rate is an upper limit.", "That nothing hinders its way from the gas is the learned potential's finding alone."]}}, "log10_rate_of_the_fastest_reaction_per_site_per_second": {"r²SCAN+rVV10": [4.1, 4.1, 4.0], "rev-vdW-DF2": [4.1, 4.1, 4.0], "optB88-vdW": [4.1, 4.1, 4.0], "spread": [0.0, 0.0, 0.0]}}}, "comparison": {"about": "These are calculated steps on ideal slabs, and no forecast of whether or where a film grows, even where the methods agree. A rule that we built on such steps called 22 of 50 published cases of selective deposition rightly (44%), where always saying “no selectivity” gets 25. What follows comes from the same states as the rates above. The precursor's uptake is how often an empty site gains it for at least a second. Where the bound molecule stays that long, every collision is assumed to count, less any that a calculated saddle before that state turns back. Otherwise it's the collisions times the chance of its likeliest reaction that leaves its central atom there. It has a range where a product can fall back or carry that atom off, or where the whole molecule, if it ignored its neighbours, would fill most sites but leaves within a second, as the further step that uses that state up takes a second or no time. Where r²SCAN+rVV10 has a by-product leave within that second, its calculated exit is the further step, and gives no range. By our own criterion the inhibitor stays where a lone molecule takes the layer's form within 100 s at 100 Pa, and then can't return to the gas within a second. A form that loses an H to a metal, or an acidic one to a bare metallic nitride's N or a metal's adsorbed O (whose hop to the metal is assumed), stays instead unless it's over 0.2 eV uphill in free energy, with that H adsorbed or gone as H₂ at 0.1 Pa, and always where we lack the H's energy. The layer is then taken to be complete, unless heat removes one of its molecules, or takes one over the top of a scission on a metal (other than a β hydrogen's), within a second, which may only thin it, and the precursor then has no rate. Nor has it where a form that wouldn't last crosses such a top, or loses one of two fragments other than H, sooner than it returns to the gas. Otherwise, where no form stays the surface is taken to be clean, though a few molecules may still break there, and where only another form does, whose layer wasn't calculated, the precursor has no rate. A layer is full by our own cut-off on what a further molecule gains, and a missing molecule's site is as it was before the inhibitor came. Further bonds, cross-links and reactions of a molecule's leftover ligands are left out, and only a few sorts of loss were searched. A form that has given off a by-product is assumed not to return, though on a hydroxylated oxide it might, by taking a neighbouring OH's proton.", "the_inhibitor's_fate": {"Mo(110)": {"note": "These leave out its decomposition, which has no calculated rate.", "r²SCAN+rVV10": ["stays unless it decomposes", "stays unless it decomposes", "stays unless it decomposes"], "rev-vdW-DF2": ["stays unless it decomposes", "stays unless it decomposes", "stays unless it decomposes"], "optB88-vdW": ["stays unless it decomposes", "stays unless it decomposes", "stays unless it decomposes"]}, "SiO₂": {"r²SCAN+rVV10": ["reacts too slowly to stay", "reacts too slowly to stay", "is thinned by heat"], "rev-vdW-DF2": ["reacts too slowly to stay", "reacts too slowly to stay", "reacts too slowly to stay"], "optB88-vdW": ["reacts too slowly to stay", "is thinned by heat", "is thinned by heat"], "HSE06-D3(BJ)": ["reacts too slowly to stay", "reacts too slowly to stay", "reacts too slowly to stay"], "ωB97M-V": ["reacts too slowly to stay", "reacts too slowly to stay", "reacts too slowly to stay"]}}, "log10_of_the_precursor's_uptake_on_Mo(110)_over_that_on_SiO₂": {"without the inhibitor": {"r²SCAN+rVV10": [1.0, 1.8, 2.2], "rev-vdW-DF2": [2.0, 2.5, 2.8], "optB88-vdW": [0.0, 0.4, 1.0], "spread": [2.0, 2.1, 1.8]}}, "at_400_C": {"the inhibitor": "By r²SCAN+rVV10, on Mo(110) the inhibitor stays unless it decomposes, and on SiO₂ it reacts too slowly to stay. On Mo(110) one more molecule would still lower the free energy, by about 0.6 eV, so a real layer may be denser, and may block better. On Mo(110) no rate is given for the layer's loss by heat or H₂. On SiO₂ the inhibitor would react in about 10^2.3 s, so a longer dose or a slightly lower barrier would leave some of it. By optB88-vdW, on SiO₂ it is thinned by heat. The film's own surface is like Mo(110), so in this model further doses of the inhibitor would fare on the film as they do there.", "without the inhibitor": "By r²SCAN+rVV10, on Mo(110) the precursor binds by 6.8 eV and stays, and is assumed to be taken up at every collision, which is an upper limit, as any barrier on its way in is left out. On SiO₂ the precursor is taken up by reacting (O–H* + MoCl₅ → O–MoCl₄* + HCl), at about 10^2 s⁻¹. On SiO₂ that reaction may have an easier way than the one that is given, so the rate may be too low. Its calculated uptake is at least tenfold faster on Mo(110) by r²SCAN+rVV10 and rev-vdW-DF2, but within tenfold on the two by optB88-vdW. It's over 1 s⁻¹ on both by all 3 methods."}}, "run_times": {"about": "Measured hours of all the calculations that this pair draws on, most of which other records share. A card is a GPU.", "programs": ["dft", "dft", "PET-MAD-S 1.6.0", "simple-dftd3 1.7"], "r²SCAN+rVV10": {"core_hours": 1013.82}, "rev-vdW-DF2": {"core_hours": 76.13}, "optB88-vdW": {"core_hours": 80.94}, "HSE06-D3(BJ)": {"core_hours": 73.8, "card_hours": 0.12}, "ωB97M-V": {"core_hours": 80.24, "card_hours": 0.12}, "searches, and other runs": {"core_hours": 369.99, "card_hours": 0.27}}}